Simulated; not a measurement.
{"formula": "Co3InSn5", "space_group": "P6/mmm", "property": "Mössbauer parameters", "of": {"nucleus": "119Sn"}, "method": {"name": "r²SCAN", "program": "dft", "known_error": "In our tests its isomer shifts missed 27 measured ones by 0.12 mm/s on average, and its splittings were typically a quarter off, and too large for tin(II)."}, "notes": ["The parameters are for atoms at rest. Velocities are for the γ ray of 23.87 keV. The splitting has the sign of eQVzz, for the excited level's tabulated quadrupole moment Q of −132 mb (Stone, IAEA, INDC(NDS)-0833, 2021). A site's number counts its element's sites in the structure's order.", "The hyperfine field rests on the calculated magnetic order, leaves out its orbital and dipolar parts, and isn't given as a value. At Sb in Pd₂MnSb it was 15% too large (Phys. Rev. C 13, OSTI 7362589).", "The isomer shift is against CaSnO₃ or SnO₂, from the density at the nucleus by a straight line that is fitted to the measured shifts of 27 sites. How well it ranks similar crystals hasn't been tested.", "Spin–orbit coupling is left out, which can move the gradients at and beside In and Sn. In our tests it moved some heavy elements' by next to nothing, and Bi's in Bi₂Se₃ by over half.", "The gradients are those of the magnetic state, whose order, uneven filling of the orbitals or slight distortion can give a site a gradient or an asymmetry that the structure's symmetry forbids.", "The remaining notes are on the crystal's structure and ground state.", "r²SCAN puts the magnetic metals Cr, Fe and Co too low in energy beside many of their compounds, so one that has been made can seem unstable, most of all where that element is among its competing phases. r²SCAN puts grey tin, the reference for Sn, about 0.1 eV per atom too far below white tin, the metal (against the real difference in Mehl et al., arXiv:2010.07168). So a metal's formation energy can be about 0.1 eV too high for each Sn atom, as our fit to measured intermetallics also finds, with a wide scatter. That changes its energy above the hull only where elemental Sn is a competing phase.", "r²SCAN can give a metal moments that are too large, or that the real one lacks, and can choose the wrong order."], "caution": "The crystal's structure or ground state is in some doubt; see the notes after the results.", "values": {"sites": {"Sn1": {"isomer_shift_mm_per_s": 1.99, "quadrupole_splitting_mm_per_s": -3.49, "Vzz_1e21_V_per_m2": 42.1, "asymmetry": 0.03, "Vzz_axis": "along c", "contact_hyperfine_field_T": null}, "Sn2": {"isomer_shift_mm_per_s": 2.18, "quadrupole_splitting_mm_per_s": 1.01, "Vzz_1e21_V_per_m2": -12.1, "asymmetry": 0.17, "Vzz_axis": "along c", "contact_hyperfine_field_T": null}}, "mean_isomer_shift_mm_per_s": 2.14}, "structure": {"cell": {"a": 5.244, "c": 7.778}, "sites": [["Co", "3f", 0.5, 0, 0], ["In", "1b", 0, 0, 0.5], ["Sn", "1a", 0, 0, 0], ["Sn", "4h", "1/3", "2/3", 0.282]], "relaxed_in": "r²SCAN", "starting_structure": "a calculated one from the Open Quantum Materials Database"}, "ground_state": {"method": "r²SCAN", "program": "dft", "energy_above_hull_meV_per_atom": 147, "magnetic_order": "ferrimagnetic"}, "notes_on_the_results": {"notes": ["At Sn1 the calculation gives a contact hyperfine field of +5.6 T, counted as positive along the crystal's net spin moment.", "At Sn2 the calculation gives a contact hyperfine field of +3.7 T, counted as positive along the crystal's net spin moment.", "By Löwdin's projections, Sn1's valence shell holds 1.55 s and 2.71 p electrons, of which the p orbital along the axis of Vzz holds 0.61 electrons, and the two across it 1.05 each on average; Sn2's valence shell holds 1.50 s and 2.62 p electrons, of which the p orbital along the axis of Vzz holds 0.97 electrons, and the two across it 0.82 each on average. These counts move charge from anions to cations, so they compare only between sites with like neighbours, and to about 0.03 electron. In our tests such counts followed large changes of a gradient, but not always those of about 10%. In a few test crystals an s electron was worth about +3.6 mm/s of shift, and a p electron −0.4.", "The remaining notes are on the crystal's structure and ground state.", "In its magnetic order, a distortion strains the crystal by up to 2.0% and shifts atoms by up to 0.03 Å, which is averaged out in the structure that is given."]}, "run_times": {"this_property": ["r²SCAN single point with electric field gradients, 2 runs (9 atoms, spin-polarised): 90 s (2,304 k-points) and 2.7 min (1,120 k-points) on 16 vCPUs.", "r²SCAN single point (9 atoms, 600 k-points, spin-polarised): 54 s on 16 vCPUs (AMD EPYC).", "Together these used 82 vCPU-minutes."]}}